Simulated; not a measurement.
{"formula": "HgO", "space_group": "Pnma", "property": "band gap under pressure", "method": {"name": "r²SCAN+rVV10, from cells of slightly less and more volume with the shape and atoms relaxed, at 0 K", "program": "dft", "known_error": "In our tests of r²SCAN on nine mostly stiff crystals without moments, the gap's dE/d ln V was on average 1.0 eV from the measured one and its dE/dP 7 meV per GPa, though a soft crystal's error per GPa can be many times that."}, "notes": ["Its molecules, chains or layers are only weakly bound to one another, so the modulus, and any slope per GPa, is rough.", "The slopes leave out spin–orbit coupling, which can change them.", "The remaining notes are on the crystal's structure and ground state.", "The gap in r²SCAN+rVV10 is typically 20 to 30% too narrow, by our tests."], "structure": {"cell": {"a": 6.642, "b": 5.483, "c": 3.519}, "sites": [["Hg", "4c", 0.1143, 0.25, 0.2491], ["O", "4c", 0.3634, 0.25, 0.5858]], "relaxed_in": "r²SCAN+rVV10", "starting_structure": "a measured one from the Crystallography Open Database"}, "values": {"gap_slope_with_pressure_meV_per_GPa": -46.8, "gap_slope_with_log_volume_eV": 2.23, "least_direct_gap_slope_with_log_volume_eV": 1.46, "hydrostatic_bulk_modulus_GPa": 47.5}, "measured": ["The measured bulk modulus is 44 GPa (quoted by Biering et al., The Journal of Physical Chemistry A, 2009).", "Crystals usually soften as they warm, so a modulus that is measured at room temperature tends to lie below the true one at 0 K.", "Measured: bulk modulus 44 GPa."], "ground_state": {"method": "r²SCAN+rVV10", "program": "dft", "energy_above_hull_meV_per_atom": 0, "band_gap_eV": 1.5, "band_gap_with_spin_orbit_eV": 1.47, "magnetic_order": "none"}, "notes_on_the_results": {"notes": ["With 2% less and more volume (steps of 0.02 in ln V), and the shape and atoms relaxed, the pressure changes by +1.02 and −0.88 GPa, which is a bulk modulus of 47.5 GPa. Each 1% of volume changes a by 0.03%, b by 0.55% and c by 0.42%.", "The r²SCAN+rVV10 gap changes by −46 meV when squeezed and by +43 meV when stretched, so dE/d ln V is 2.23 eV and dE/dP is −46.8 meV per GPa.", "The least direct gap changes by −31 meV when squeezed and by +27 meV when stretched, so its dE/d ln V is 1.46 eV and its dE/dP is −30.8 meV per GPa."]}, "run_times": {"this_property": ["r²SCAN+rVV10 relaxation in a fixed cell, 6 runs (8 atoms, 280 k-points): from 4 s (1 step) to 16 s (2 steps) on 16 vCPUs, summing to 64 s.", "r²SCAN+rVV10 single point with band energies, 3 runs (8 atoms, bands at 58 k-points): from 6 s (90 k-points) to 7 s (80 k-points) on 4 vCPUs (AMD EPYC), summing to 19 s.", "Together these used 18 vCPU-minutes."]}}